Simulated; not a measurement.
{"formula": "HfTiN", "space_group": "Cmmm", "property": "Bader charges", "method": {"name": "r²SCAN, with Bader's analysis of the density", "program": "our DFT code", "known_error": "In our tests on over 100 crystals, our DFT code's and VASP's mean charges of an element differed by 0.01 e in the median, and by about 0.3 e at most, in perchlorates, where our DFT code's match a calculation with all the electrons."}, "notes": ["A Bader charge is not an oxidation state: in a salt it's usually smaller, and in an alloy it also counts how the atoms share the space.", "Our own script averages the atoms' charges, and gives any maximum of the density on a bond between two like atoms of a non-metal or metalloid to those atoms.", "Electrons between the atoms, as in an electride, count as an atom's unless the density has a maximum there.", "The values leave out spin–orbit coupling."], "values": {"mean_charges_e": {"Hf": 0.94, "Ti": 1.09, "N": -2.03}, "mean_basin_volumes_Å3": {"Hf": 17.5, "Ti": 12.0, "N": 11.9}}, "structure": {"cell": {"a": 7.005, "b": 7.522, "c": 3.144}, "sites": [["Hf", "4i", 0, 0.2916, 0], ["Ti", "4h", 0.1986, 0, 0.5], ["N", "2a", 0, 0, 0], ["N", "2c", 0.5, 0, 0.5]], "relaxed_in": "r²SCAN", "starting_structure": "a calculated one from the Open Quantum Materials Database"}, "ground_state": {"method": "r²SCAN", "program": "our DFT code", "energy_above_hull_meV_per_atom": 19, "magnetic_order": "none"}, "run_times": {"this_property": ["Our DFT code, r²SCAN single point with Bader charges (6 atoms, 1,024 k-points): 15 s on 4 vCPUs (AMD EPYC)."]}}